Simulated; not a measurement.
{"formula": "K2Al2Sb2O7", "space_group": "P-3m1", "property": "Bader charges", "method": {"name": "r²SCAN, with Bader's analysis of the density", "program": "our DFT code", "known_error": "In our tests on over 100 crystals, our DFT code's and VASP's mean charges of an element differed by 0.01 e in the median, and by about 0.3 e at most, in perchlorates, where our DFT code's match a calculation with all the electrons."}, "notes": ["Sites are numbered by element in the order of the structure's list, and are given only where an element's atoms differ by 0.05 e or more.", "A Bader charge is not an oxidation state: in a salt it's usually smaller, and in an alloy it also counts how the atoms share the space.", "Our own script averages the atoms' charges, and gives any maximum of the density on a bond between two like atoms of a non-metal or metalloid to those atoms.", "The values leave out spin–orbit coupling.", "The remaining notes are on the crystal's structure and ground state.", "The gap in r²SCAN is typically 20 to 30% too narrow, by our tests."], "structure": {"cell": {"a": 5.654, "c": 8.046}, "sites": [["K", "2d", "1/3", "2/3", 0.4086], ["Al", "2c", 0, 0, 0.213], ["Sb", "2d", "1/3", "2/3", 0.8443], ["O", "1a", 0, 0, 0], ["O", "6i", 0.1686, 0.8314, 0.7086]], "relaxed_in": "r²SCAN", "starting_structure": "a measured one from the Crystallography Open Database"}, "values": {"mean_charges_e": {"K": 0.87, "Al": 2.57, "Sb": 1.84, "O": -1.51}, "charges_of_unlike_sites_e": {"O1": -1.71, "O2": -1.47}, "mean_basin_volumes_Å3": {"K": 19.7, "Al": 3.5, "Sb": 25.3, "O": 17.9}}, "ground_state": {"method": "r²SCAN", "program": "our DFT code", "energy_above_hull_meV_per_atom": 0, "magnetic_order": "none"}, "run_times": {"this_property": ["Our DFT code, r²SCAN single point with Bader charges (13 atoms, 240 k-points): 17 s on 4 vCPUs (AMD EPYC)."]}}